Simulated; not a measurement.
{"subject": "Diffusion of one Ta adatom at a B step (with a triangular microfacet) of Pd(111)", "series": ["Adatoms at a B step (with a triangular microfacet) of Pd(111), in which the adatom changes", "Ta adatoms at a B step (with a triangular microfacet) of metals' close-packed faces, in which the substrate's metal changes"], "substrate": "The cell has Pd₉₆ and one adatom, in 10.96 × 12.85 Å at 90°, and is 24.9 Å high. It was cut from the fcc crystal (a = 3.875 Å in PBEsol), with close-packed rows along x, and its lowest 48 atoms are held. The slab is the vicinal (3 3 2) face, whose straight steps have no kinks and lie only five or six rows apart. The clean slab was relaxed in each semilocal method, also from one random shake, which found nothing lower by over 0.02 eV. No other reconstruction was tried, whatever the real face does.", "method": {"PBEsol": "Plane-wave PAW in the DFT code, with a cutoff of 420 eV (the middle of a smooth one), 3 × 3 k-points centred on Γ, Gaussian smearing of 0.15 eV extrapolated to zero, and a dipole correction. Sites and saddles were run without spin, unless a test of each found a lower magnetic state. Each site and saddle is converged to 0.03 eV/Å on DFT's own forces, and each saddle's DFT curvature along its path is negative or nearly zero, unless a doubt says otherwise. Forces had an SCF tolerance of 1e-6 eV an atom, which is looser than the default. Each energy had the default, and the program's search for lower electronic states. In a magnetic slab that search keeps the order of the slab's moments.", "r²SCAN+rVV10": "Converged in the same way at its own lattice constant (+0.4%), with a cutoff of 450 eV. Its points began at PBEsol's, and it had no search of its own for other sites or paths.", "RPBE": "Converged in the same way at its own lattice constant (+2.7%), with a cutoff of 420 eV. Its points began at PBEsol's, and it had no search of its own for other sites or paths.", "search": "The learned potential PET-MAD-S v1.6.0, corrected to this case's 12 PBEsol points, proposed the structures. From 18 unlike places it found 1 site and traced 1 path between sites. Exchange with the surface's atoms isn't covered. Every energy here is DFT's, but which sites a saddle joins, and the stability of each point in other directions, rest on that corrected potential.", "left_out": "The energies have no zero-point or thermal part, and no spin–orbit coupling. The cell is neutral, and the surface has no defects but those named."}, "known_errors": ["Against 5 measured barriers along steps, r²SCAN+rVV10's median error is 35% (0.27 eV), and against 10 measured Ehrlich–Schwoebel barriers it is 0.15 eV (120% of their mean size), with 0.68 eV the worst. PBEsol's are 39% and 136%, and RPBE's 30% and 98%. Always guessing the median measured value would err by 18% and 0.05 eV (44%), so both miss our marks. It was noticed afterwards that one measured descent probably counts from a trap at the step's brink. Counted so, r²SCAN+rVV10's median error falls to 0.10 eV (85%), which still misses. Real steps have kinks, at which descent can be easier. On flat faces, mostly of metals, r²SCAN+rVV10's barriers have a median error of 26% against 87 measurements, which misses our mark of 20%.", "Against 26 measured adsorption energies of metal atoms, nearly all on metals, r²SCAN+rVV10's median error is 26% (0.53 eV; always guessing the measured median gives 15%), and it binds too strongly in 21. That misses our mark of 10%.", "A harder search from other starts, begun on another potential, was made for 7 random cases of this sort (1 slower one had not ended, and may do worse). It changed none of 27 barriers by over 0.03 eV, and 1 more had a value in only one of the searches. Rearranged structures are only met by chance, and it met one over 0.1 eV below the usual search's lowest in none of those cases.", "In 4 random cases at steps, one more layer with a finer k-mesh and more vacuum changed barriers by a mean of 0.02 eV (4% of their mean size) and at most 0.05 eV, and adsorption energies by a mean of 0.01 eV (1% or less of their mean size) and at most 0.01 eV. It changed one case's Ehrlich–Schwoebel barriers by more, from +0.09 to -0.06 eV by a hop, and from -0.07 to -0.16 by exchange. Wider terraces weren't tried. "], "meanings": "An adsorption energy is from the clean slab and the free atom, and is negative where the atom binds. The terrace's hop runs along the step, between the first and second rows behind the edge's own. A barrier for descending counts from the lowest site at the brink, or from the terrace's if the brink has none. An Ehrlich–Schwoebel barrier is the descent's saddle less that of the terrace's hop. In an exchange the adatom takes the place of an atom of the edge, and pushes it out to the step's foot. Exchange on the terrace and along the foot isn't covered, though on some (100) faces it is the terrace's easier move.", "doubts": ["Some of these results are doubtful; see the notes after them."], "energies_eV": {"barrier for hopping along the step's foot": {"PBEsol": 0.374, "r²SCAN+rVV10": 0.379, "RPBE": 0.205}, "adsorption energy at the step's foot": {"PBEsol": -9.71, "r²SCAN+rVV10": -8.939, "RPBE": -8.023}, "adsorption energy in the rearranged structure": {"PBEsol": -10.898}}, "not_found": ["PBEsol has no barrier for hopping on the terrace, as its search found no stable site or no path for that.", "PBEsol has no barrier for descending by a hop, as its search found no stable site or no path for that."], "agreement_between_methods": ["The barrier for hopping along the step's foot spans 0.174 eV among these 3 methods, or 54% of their mean size.", "The adsorption energy at the step's foot spans 1.687 eV among these 3 methods, or 19% of their mean size.", "They agree on the sign of each energy that more than one of them gives."], "rates_per_second": {"about": "At 25, 100, 250 and 400 °C, for crossing one copy of that saddle from the site that its barrier counts from, by transition-state theory with no tunnelling or recrossing. The prefactors haven't been checked against measurements, and an error of 0.1 eV in a barrier changes a rate 49-fold at 25 °C and 5.6-fold at 400 °C.", "hopping along the step's foot": {"prefactor": "6.2e12, 7.8e12, 1.1e13, 1.4e13 (assumed to be kT/h, so these rates may be tenfold off or more)", "PBEsol": "3.0e6, 6.9e7, 2.7e9, 2.2e10", "r²SCAN+rVV10": "2.4e6, 5.9e7, 2.4e9, 2.0e10", "RPBE": "2.1e9, 1.3e10, 1.2e11, 4.1e11", "fastest_over_slowest": "8.7e2, 2.2e2, 47, 20"}}, "sites_and_saddles_in_PBEsol": {"site at the step's foot": {"nearest_neighbours_A": "1 Pd at 2.40, 2 Pd at 2.46, 2 Pd at 2.48", "distance_beyond_the_edge's_row_A": 2.26, "height_over_the_edge's_row_A": -0.24, "most_displaced_atom_of_the_slab": "Pd, by 0.23 Å", "adatom's_Bader_charge_e": 1.32, "adatom's_Hirshfeld_moment_muB": 0.0, "change_in_the_work_function_eV": -0.26, "atoms_around_the_adatom_A": "Ta 0.00 0.00 0.00; Pd 0.00 -0.97 -2.20; Pd -1.40 1.38 -1.48; Pd 1.40 1.38 -1.48; Pd 1.38 -2.06 -0.05; Pd -1.38 -2.06 -0.05; Pd 2.76 -0.89 -2.05; Pd -2.76 -0.89 -2.05; Pd 0.00 3.73 -1.23"}, "saddle along the step's foot": {"nearest_neighbours_A": "2 Pd at 2.36, 1 Pd at 2.46, 1 Pd at 2.49, 1 Pd at 2.59", "distance_beyond_the_edge's_row_A": 1.55, "height_over_the_edge's_row_A": -0.35, "most_displaced_atom_of_the_slab": "Pd, by 1.10 Å, with its neighbours 1 Ta at 2.36 Å", "adatom's_Bader_charge_e": 1.42, "adatom's_Hirshfeld_moment_muB": 0.0, "change_in_the_work_function_eV": -0.19, "adatom's_rough_share_of_the_motion_along_the_path": 0.41, "atoms_around_the_adatom_A": "Ta 0.00 0.00 0.00; Pd 1.16 -0.26 -2.03; Pd -0.44 -2.07 1.05; Pd -1.69 -0.26 -1.77; Pd -0.30 2.10 -1.29; Pd 2.17 -1.40 0.16; Pd -2.98 -1.57 0.16; Pd -0.30 -2.58 -2.17; Pd 2.44 2.05 -1.37; Pd -3.05 2.08 -1.40; Pd 1.06 -3.89 -0.22; Pd -0.31 0.90 -3.93"}, "rearranged structure": {"nearest_neighbours_A": "1 Pd at 2.54, 1 Pd at 2.57, 1 Pd at 2.58, 1 Pd at 2.62, 2 Pd at 2.69, 1 Pd at 2.70, 2 Pd at 2.71", "distance_beyond_the_edge's_row_A": -2.25, "height_over_the_edge's_row_A": -0.13, "most_displaced_atom_of_the_slab": "Pd, by 2.75 Å, with its neighbours 1 Pd at 2.58, 1 Pd at 2.64, 1 Pd at 2.65, 1 Pd at 2.68, 1 Pd at 2.71 Å", "adatom's_Bader_charge_e": 1.52, "adatom's_Hirshfeld_moment_muB": 0.0, "change_in_the_work_function_eV": -0.12, "atoms_around_the_adatom_A": "Ta 0.00 0.00 0.00; Pd 0.00 -1.20 -2.23; Pd -1.36 1.15 -1.85; Pd 1.37 1.17 -1.85; Pd 1.32 2.18 0.62; Pd -1.38 2.23 0.60; Pd -2.68 -0.08 0.25; Pd 2.68 -0.09 0.24; Pd 1.34 -2.35 -0.14; Pd -1.35 -2.35 -0.13; Pd 2.74 -1.20 -2.25; Pd -2.74 -1.21 -2.25; Pd 0.00 3.56 -1.33"}}, "clean_surface": {"work_function_eV": {"PBEsol": 5.19, "r²SCAN+rVV10": 5.08, "RPBE": 4.87}, "largest_Hirshfeld_moment_of_an_atom_muB": {"PBEsol": 0.0, "r²SCAN+rVV10": 0.47, "RPBE": 0.37}}, "free_atom": {"moment_muB": {"PBEsol": 3.0, "r²SCAN+rVV10": 3.0, "RPBE": 3.0}}, "notes_on_the_results": {"doubts": ["The search met a structure in which the atom has gone beneath the surface, or displaced or reacted with its atoms, and which is 1.19 eV lower in PBEsol. So any barriers are those of a metastable adatom, and the barrier to that structure, which wasn't calculated, may be lower.", "For the site at the step's foot, saddle along the step's foot, rearranged structure and clean slab, the program warned in PBEsol that it couldn't rule out a lower magnetic state.", "The clean slab is magnetic in r²SCAN+rVV10 (up to 0.47 μB on an atom) and RPBE (up to 0.37 μB on an atom), but not in PBEsol. That magnetism may be an error of the functional, which its values then carry."]}, "run_times": ["r²SCAN+rVV10 relaxation of a bulk metal in the DFT code (1 atoms): 9 s on 8 vCPUs (AMD EPYC).", "r²SCAN+rVV10 relaxation of a clean slab (96 atoms): 2,330 s on 16 vCPUs (Intel Xeon).", "PBEsol relaxation of a bulk metal in the DFT code (1 atoms): 7 s on 8 vCPUs (AMD EPYC).", "PBEsol relaxation of a clean slab, 2 runs (96 atoms): 336 to 835 s each on 16 vCPUs (AMD EPYC, AMD EPYC 9755).", "search for sites and paths on the learned potential PET-MAD-S v1.6.0 (97 atoms): 310 s on 8 vCPUs (Intel Xeon).", "PBEsol single points that steer the search in the DFT code, 4 runs (97 atoms): 11 to 22 s each on one H100.", "search for sites and paths on the learned potential PET-MAD-S v1.6.0, corrected to the DFT points so far, 3 runs (97 atoms): 280 to 490 s each on 8 vCPUs (AMD EPYC, Intel Xeon).", "PBEsol points that settle a minimum, and its search for lower states, in the DFT code, 2 runs (97 atoms): 71 to 79 s each on one H100.", "PBEsol points that settle a saddle, and its search for lower states, in the DFT code (97 atoms): 63 s on one H100.", "PBEsol single point of a clean slab, with the search for lower states, in the DFT code (96 atoms): 1,041 s on 16 vCPUs (AMD EPYC).", "PBEsol states of a free atom in the DFT code (1 atoms): 16 s on 8 vCPUs (AMD EPYC).", "r²SCAN+rVV10 single point of a clean slab, with the search for lower states, in the DFT code (96 atoms): 1,230 s on 16 vCPUs (AMD EPYC 9755).", "r²SCAN+rVV10 states of a free atom in the DFT code (1 atoms): 49 s on 8 vCPUs (AMD EPYC).", "r²SCAN+rVV10 points that settle a minimum, and its search for lower states, in the DFT code (97 atoms): 58 s on one H100.", "r²SCAN+rVV10 points that settle a saddle, and its search for lower states, in the DFT code (97 atoms): 107 s on one H100.", "RPBE relaxation of a bulk metal in the DFT code (1 atoms): 12 s on 8 vCPUs (AMD EPYC).", "RPBE relaxation of a clean slab, 2 runs (96 atoms): 258 to 980 s each on 16 vCPUs (AMD EPYC 9755).", "RPBE single point of a clean slab, with the search for lower states, in the DFT code (96 atoms): 571 s on 16 vCPUs (AMD EPYC).", "RPBE states of a free atom in the DFT code (1 atoms): 17 s on 8 vCPUs (AMD EPYC).", "RPBE points that settle a minimum, and its search for lower states, in the DFT code (97 atoms): 58 s on one H100.", "RPBE points that settle a saddle, and its search for lower states, in the DFT code (97 atoms): 56 s on one H100."]}